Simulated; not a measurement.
{"series": "Pt in silicides, on a metal's site", "what_changes": "the host", "about": "These values are gathered from the members' own records, and the series may have further members that aren't given here. A pair of members is compared in the methods that have both. The methods disagree on it if two put it in opposite orders, each by more than any stated margin, and it's otherwise too close to tell if one is within that margin. Signs are counted likewise. A percentage is null where the mean size is within the margin. Agreement between methods doesn't show that they're right.", "quantities": [{"quantity": "the solution energy from the guest's element, with the replaced atom going to its own pure element, in eV", "methods_and_checks": [{"for": ["C49 TiSi₂ (Ti site)", "TiSi (Ti site)", "TiSi₂ (Ti site)", "Ti₅Si₃ (Ti site)", "CoSi₂ (Co site)", "NiSi (Ni site)", "NiSi₂ (Ni site)", "Ni₂Si (Ni site)", "Ni₃Si (Ni site)", "ZrSi₂ (Zr site)", "NbSi₂ (Nb site)", "MoSi₂ (Mo site)", "Mo₃Si (Mo site)", "CsCl-type RuSi (Ru site)", "RhSi (Rh site)", "Pd₂Si (Pd site)", "TaSi₂ (Ta site)", "WSi₂ (W site)", "IrSi (Ir site)"], "about": "Calculated in the DFT code at 0 K, at r²SCAN's structures, which began from a learned potential's search. The other methods are single points. These solution energies haven't been checked against measurements."}, {"for": ["VSi₂ (V site)", "CoSi (Co site)"], "about": "The other methods are single points. These solution energies haven't been checked against measurements."}], "members": [{"member": "C49 TiSi₂ (Ti site)", "r²SCAN": 2.74, "PBEsol": 2.74, "RPBE": 2.4, "optB86b-vdW": 2.62}, {"member": "TiSi (Ti site)", "r²SCAN": 2.0, "PBEsol": 1.89, "RPBE": 1.78, "optB86b-vdW": 1.9}, {"member": "TiSi₂ (Ti site)", "r²SCAN": 1.31, "PBEsol": 1.2, "RPBE": 1.18, "optB86b-vdW": 1.24}, {"member": "Ti₅Si₃ (Ti site)", "note": "Its own record lists a doubt.", "r²SCAN": 0.42, "PBEsol": 0.33, "RPBE": 0.37, "optB86b-vdW": 0.41}, {"member": "VSi₂ (V site)"}, {"member": "CoSi (Co site)"}, {"member": "CoSi₂ (Co site)", "r²SCAN": -0.19, "PBEsol": 0.18, "RPBE": -0.01, "optB86b-vdW": 0.17}, {"member": "NiSi (Ni site)", "r²SCAN": -0.3, "PBEsol": -0.14, "RPBE": -0.26, "optB86b-vdW": -0.17}, {"member": "NiSi₂ (Ni site)", "r²SCAN": 0.06, "PBEsol": 0.12, "RPBE": -0.05, "optB86b-vdW": 0.07}, {"member": "Ni₂Si (Ni site)", "r²SCAN": 0.11, "PBEsol": 0.18, "RPBE": 0.05, "optB86b-vdW": 0.13}, {"member": "Ni₃Si (Ni site)", "r²SCAN": 0.17, "PBEsol": 0.23, "RPBE": 0.12, "optB86b-vdW": 0.2}, {"member": "ZrSi₂ (Zr site)", "r²SCAN": 2.45, "PBEsol": 2.64, "RPBE": 2.3, "optB86b-vdW": 2.52}, {"member": "NbSi₂ (Nb site)", "r²SCAN": 1.91, "PBEsol": 1.66, "RPBE": 1.68, "optB86b-vdW": 1.7}, {"member": "MoSi₂ (Mo site)", "note": "Its own record lists a doubt.", "r²SCAN": 2.19, "PBEsol": 1.98, "RPBE": 1.94, "optB86b-vdW": 1.95}, {"member": "Mo₃Si (Mo site)", "r²SCAN": 1.29, "PBEsol": 1.27, "RPBE": 1.19, "optB86b-vdW": 1.24}, {"member": "CsCl-type RuSi (Ru site)", "note": "Its own record lists a doubt.", "r²SCAN": 1.49, "PBEsol": 1.25, "RPBE": 1.23, "optB86b-vdW": 1.24}, {"member": "RhSi (Rh site)", "r²SCAN": 0.15, "PBEsol": 0.21, "RPBE": 0.17, "optB86b-vdW": 0.16}, {"member": "Pd₂Si (Pd site)", "r²SCAN": -0.17, "PBEsol": -0.04, "RPBE": -0.12, "optB86b-vdW": -0.08}, {"member": "TaSi₂ (Ta site)", "r²SCAN": 2.07, "PBEsol": 1.81, "RPBE": 1.81, "optB86b-vdW": 1.83}, {"member": "WSi₂ (W site)", "note": "Its own record lists a doubt.", "r²SCAN": 2.08, "PBEsol": 1.91, "RPBE": 1.81, "optB86b-vdW": 1.85}, {"member": "IrSi (Ir site)", "r²SCAN": -0.28, "PBEsol": -0.3, "RPBE": -0.29, "optB86b-vdW": -0.31}]}, {"quantity": "the migration barrier of the guest and a vacancy as a pair, along the easiest direction, in eV"}, {"quantity": "the activation energy at a fixed concentration of vacancies, in eV"}, {"quantity": "the binding energy of the lowest pair of the guest and a vacancy, positive where they attract, in eV"}]}